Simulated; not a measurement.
{"formula": "PdP3O9", "space_group": "Cc", "property": "orbital make-up of the electronic states", "method": {"name": "r²SCAN, with Löwdin's projections of the states", "program": "our DFT code", "known_error": "In our tests on 61 crystals, our DFT code and VASP agreed within 0.05 eV on a centre and 1 point on a share nine times in ten, but another choice of orbitals often changes a share by 10 to 60% of itself, and typically moves a centre by 0.1 eV, or by 0.3 for an early metal's d and 0.7 for a metal's p."}, "notes": ["Our DFT code projects the states on free atoms' orbitals, made orthogonal by Löwdin's method, and our own script averages over energy, so counts and shares are approximate.", "A shell's centre is the mean energy of the middle 80% of its filled states, over all its element's atoms, and its marks are the means around their 10% and 90% points. Its count includes its share of the bonds, so a formally empty shell has one too.", "Energies are from the valence-band top, and states are counted down to −12 eV. A shell may have gaps between its marks, so its centre is a mean and needn't be a level. Weight in a distant band can pull a mark far out, and the centre too.", "The shares of the highest filled and the lowest empty state are means over any states that are degenerate with them. Those within 0.3 eV can differ, since a flatter band nearby can outweigh that state.", "The rest of the states lies in shells that aren't named, such as most elements' outer s, or in no orbital, as between the atoms. Most metals' empty p shells aren't projected on, so their neighbours' counts and shares take in part of that weight.", "The remaining notes are on the crystal's structure and ground state.", "r²SCAN can choose the wrong magnetic order, or give one to a crystal that really has none."], "caution": "Some of these results are doubtful; see the notes after them.", "values": {"filled_shells": {"Pd 4d": {"electrons_per_atom": 8.0, "centre_eV": -3.13, "lower_mark_eV": -6.9, "upper_mark_eV": -0.9}, "P 3p": {"electrons_per_atom": 1.0, "centre_eV": -6.75, "lower_mark_eV": -10.7, "upper_mark_eV": -2.8}, "O 2p": {"electrons_per_atom": 4.8, "centre_eV": -4.25, "lower_mark_eV": -8.1, "upper_mark_eV": -1.7}}, "shares_within_0.3_eV_of_the_valence_band_top_percent": {"O 2p": 48, "Pd 4d": 43, "P 3p": 2, "the rest": 7}, "shares_within_0.3_eV_of_the_conduction_band_bottom_percent": {"Pd 4d": 49, "O 2p": 37, "P 3p": 2, "the rest": 11}, "shares_of_the_highest_filled_state_percent": {"O 2p": 48, "Pd 4d": 43, "P 3p": 2, "the rest": 8}, "shares_of_the_lowest_empty_state_percent": {"Pd 4d": 50, "O 2p": 34, "P 3p": 4, "the rest": 12}, "other_spins_edge_below_the_valence_band_top_eV": 0.75, "other_spins_edge_above_the_conduction_band_bottom_eV": 0.42, "top_and_bottom_have_opposite_spins": false}, "structure": {"cell": {"a": 13.414, "b": 6.46, "c": 9.552, "beta": 128.98}, "sites": [["Pd", "4a", 0, 0.2414, 0], ["P", "4a", 0.1335, 0.0996, 0.8131], ["P", "4a", 0.2421, 0.4415, 0.7337], ["P", "4a", 0.3613, 0.0809, 0.6811], ["O", "4a", 0.0204, 0.1068, 0.8067], ["O", "4a", 0.127, 0.039, 0.1803], ["O", "4a", 0.1535, 0.4144, 0.0801], ["O", "4a", 0.1628, 0.3238, 0.7795], ["O", "4a", 0.2638, 0.0544, 0.0071], ["O", "4a", 0.2763, 0.2767, 0.6466], ["O", "4a", 0.3572, 0.4728, 0.4089], ["O", "4a", 0.3853, 0.0291, 0.3395], ["O", "4a", 0.4734, 0.139, 0.694]], "relaxed_in": "r²SCAN", "starting_structure": "a calculated one from the Alexandria database"}, "ground_state": {"method": "r²SCAN", "program": "our DFT code", "energy_above_hull_meV_per_atom": 22, "magnetic_order": "ferromagnetic", "kind_of_order_is_decided_in_this_method": false}, "notes_on_the_results": {"notes": ["What a shell has below the lowest energy that is counted, as in the 2s bands of N, O and F, is left out, so its count can be short. That limit may run through a band here, so the marks and centres of P 3p may depend on it.", "The remaining notes are on the crystal's structure and ground state.", "The crystal lies 22 meV per atom above another structure of this formula, one built by analogy with a form of IrP₃O₉, in space group P-1.", "The magnetic order is undecided, since the lowest states are too close to rank with confidence.", "The gap depends on the order: in r²SCAN and on the same k-points, another state, with opposed spins and no net moment, has a gap that is 0.13 eV wider.", "Without a U, the gap in r²SCAN of a compound with moments on an open d shell can be several times too narrow."]}, "run_times": {"this_property": ["Our DFT code, r²SCAN single point with density of states (26 atoms, 6×6×6 k-mesh, 10×10×10 k-mesh for the density of states, spin-polarised): 5.0 min on 16 vCPUs (AMD EPYC)."]}}